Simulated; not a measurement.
{"formula": "GdFeO3", "space_group": "Pnma", "property": "band gap", "method": {"name": "HSE06, without phonons or spin–orbit coupling", "program": "dft", "known_error": "In our tests on 44 magnetic insulators of 3d metals, HSE06 missed the measured gap, mostly an edge of absorption, by 0.7 eV on average, and was usually too wide."}, "notes": ["Excitations within a partly filled d shell can absorb light far below this gap.", "HSE06 with spin–orbit coupling isn't set up here for magnets.", "Coordinates of k are in the reciprocal axes of the conventional cell.", "The remaining notes are on the crystal's structure and ground state.", "r²SCAN+U can choose the wrong magnetic order, or give one to a crystal that really has none."], "caution": "The crystal's structure or ground state is in some doubt; see the notes after the results.", "structure": {"cell": {"a": 5.619, "b": 7.684, "c": 5.347}, "sites": [["Gd", "4c", 0.0638, 0.25, 0.4831], ["Fe", "4a", 0, 0, 0], ["O", "4c", 0.4653, 0.25, 0.6039], ["O", "8d", 0.1987, 0.554, 0.6967]], "relaxed_in": "r²SCAN+U (U = 2.5 eV on Fe)", "starting_structure": "a measured one from the Crystallography Open Database"}, "values": {"band_gap_eV": 3.65, "gap_type": "direct", "valence_top_at": "zone-boundary point k = (0, 0.5, 0.5)", "conduction_bottom_at": "zone-boundary point k = (0, 0.5, 0.5)", "least_direct_gap_eV": 3.65, "band_gap_with_spin_orbit_eV": null, "sizes_of_the_largest_moments_within_atomic_spheres_μB": {"Gd": 6.87, "Fe": 3.98}}, "measured": ["Measured: band gap 2.21 eV (powder, UV-vis absorption).", "Measured: band gap 2.18 eV (powder, UV-vis diffuse reflectance)."], "ground_state": {"method": "r²SCAN+U", "program": "dft", "energy_above_hull_meV_per_atom": 0, "band_gap_eV": 2.69, "magnetic_order": "antiferromagnetic", "kind_of_order_is_decided_in_this_method": false}, "notes_on_the_results": {"notes": ["The remaining notes are on the crystal's structure and ground state.", "Learned potentials relaxed some other structures of this formula and put them higher, and DFT didn't calculate them, so one may still be lower.", "The magnetic order is undecided, since the lowest states are too close to rank with confidence."]}, "run_times": {"this_property": ["HSE06 single point with band energies (20 atoms, 32 k-points, bands at 2 k-points, spin-polarised): 97 s on 16 vCPUs (AMD EPYC)."]}}